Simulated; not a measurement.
{"formula": "SrSnO3", "space_group": "Pnma", "property": "orbital make-up of the electronic states", "method": {"name": "r²SCAN, with Löwdin's projections of the states", "program": "our DFT code", "known_error": "In our tests on 61 crystals, our DFT code and VASP agreed within 0.05 eV on a centre and 1 point on a share nine times in ten, but another choice of orbitals often changes a share by 10 to 60% of itself, and typically moves a centre by 0.1 eV, or by 0.3 for an early metal's d and 0.7 for a metal's p."}, "notes": ["Our DFT code projects the states on free atoms' orbitals, made orthogonal by Löwdin's method, and our own script averages over energy, so counts and shares are approximate.", "A shell's centre is the mean energy of the middle 80% of its filled states, over all its element's atoms, and its marks are the means around their 10% and 90% points. Its count includes its share of the bonds, so a formally empty shell has one too.", "What a shell has below the lowest energy that is counted, as in the 2s bands of N, O and F, is left out, so its count can be short.", "Energies are from the valence-band top, and states are counted down to −12 eV, or −17 for Sn 5s. A shell may have gaps between its marks, so its centre is a mean and needn't be a level. Weight in a distant band can pull a mark far out, and the centre too.", "The shares of the highest filled and the lowest empty state are means over any states that are degenerate with them. Those within 0.3 eV can differ, since a flatter band nearby can outweigh that state.", "The rest of the states lies in shells that aren't named, such as most elements' outer s, or in no orbital, as between the atoms. Most metals' empty p shells aren't projected on, so their neighbours' counts and shares take in part of that weight.", "The empty d shell of Sr is projected on for the shares, and not for the counts.", "The d shell of Sr is wide enough to take in part of the neighbours' states, so its weight in the filled states can be too high.", "These states are calculated without spin–orbit coupling, which would split Sn 5p.", "The remaining notes are on the crystal's structure and ground state.", "The gap in r²SCAN is typically 20 to 30% too narrow, by our tests."], "values": {"filled_shells": {"Sn 5s": {"electrons_per_atom": 0.6, "centre_eV": -6.47, "lower_mark_eV": -9.4, "upper_mark_eV": -4.0}, "Sn 5p": {"electrons_per_atom": 0.9, "centre_eV": -3.59, "lower_mark_eV": -5.5, "upper_mark_eV": -1.8}, "O 2p": {"electrons_per_atom": 5.2, "centre_eV": -1.64, "lower_mark_eV": -4.6, "upper_mark_eV": -0.4}}, "shares_within_0.3_eV_of_the_valence_band_top_percent": {"O 2p": 96, "Sr 4d": 2, "the rest": 2}, "shares_within_0.3_eV_of_the_conduction_band_bottom_percent": {"Sn 5s": 45, "O 2p": 22, "Sn 5p": 1, "the rest": 32}, "shares_of_the_highest_filled_state_percent": {"O 2p": 96, "Sr 4d": 2, "the rest": 1}, "shares_of_the_lowest_empty_state_percent": {"Sn 5s": 44, "O 2p": 21, "the rest": 35}}, "structure": {"cell": {"a": 5.73, "b": 8.09, "c": 5.72}, "sites": [["Sr", "4c", 0.0272, 0.25, 0.4945], ["Sn", "4a", 0, 0, 0], ["O", "4c", 0.4863, 0.25, 0.5671], ["O", "8d", 0.217, 0.5353, 0.7166]], "relaxed_in": "r²SCAN", "starting_structure": "a measured one from the Crystallography Open Database"}, "ground_state": {"method": "r²SCAN", "program": "our DFT code", "energy_above_hull_meV_per_atom": 0, "magnetic_order": "none"}, "run_times": {"this_property": ["Our DFT code, r²SCAN single point with density of states, 2 runs (20 atoms, 75 k-points, 700-point k-mesh for the density of states): 31 to 38 s each on 16 vCPUs.", "Of these, the runs added for the analysis of the shells used 8.3 vCPU-minutes.", "Of these, the runs added for the analysis of the band edges used 10 vCPU-minutes."]}}